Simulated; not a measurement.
{"formula": "Cs2RbCrO4", "space_group": "C2", "property": "band gap", "method": {"name": "HSE06, without phonons or spin–orbit coupling", "program": "dft", "known_error": "In our tests on 44 magnetic insulators of 3d metals, HSE06 missed the measured gap, mostly an edge of absorption, by 0.7 eV on average, and was usually too wide."}, "notes": ["The least direct gap is taken within one spin.", "HSE06's band edges were sought on its k-mesh, at points where the ground state's bands lie at or near their edges, and where its own levels pointed to a narrower gap. So a place that symmetry doesn't fix is usually taken from those bands, and is only rough.", "Coordinates of k are in the reciprocal axes of the conventional cell.", "The remaining notes are on the crystal's structure and ground state.", "r²SCAN+U can choose the wrong magnetic order, or give one to a crystal that really has none.", "With a U, an order of the d orbitals can distort a crystal far more than it really does."], "caution": "The crystal's structure or ground state is in some doubt; see the notes after the results.", "values": {"band_gap_eV": 2.39, "gap_type": "indirect", "valence_top_at": "zone-boundary point k = (1, 0, −0.5)", "conduction_bottom_at": "near k = (0.96, 0.39, −0.5)", "least_direct_gap_eV": 2.45, "least_direct_gap_at": "near k = (0.97, 0.15, −0.49)", "sizes_of_the_largest_moments_within_atomic_spheres_μB": {"Cr": 0.78}}, "structure": {"cell": {"a": 10.681, "b": 6.707, "c": 6.357, "beta": 126.27}, "sites": [["Cs", "4c", 0.2413, 0, 0.2448], ["Rb", "2a", 0, 0.4898, 0], ["Cr", "2b", 0, 0.0533, 0.5], ["O", "4c", 0.0022, 0.2002, 0.7213], ["O", "4c", 0.167, 0.9178, 0.6564]], "relaxed_in": "r²SCAN+U (U = 1 eV on Cr)", "starting_structure": "a calculated one from the Open Quantum Materials Database"}, "ground_state": {"method": "r²SCAN+U", "program": "dft", "energy_above_hull_meV_per_atom": 38, "band_gap_eV": 0.63, "magnetic_order": "ferromagnetic", "kind_of_order_is_decided_in_this_method": false}, "notes_on_the_results": {"notes": ["Both edges belong to the majority spin.", "The remaining notes are on the crystal's structure and ground state.", "The crystal's relaxation began in space group Imm2 with 8 atoms in the primitive cell, and didn't keep that symmetry.", "The magnetic order is undecided, since the lowest states are too close to rank with confidence.", "The gap depends on the order: in r²SCAN+U and on the same k-points, another state, with opposed spins and no net moment, has a gap that is 0.13 eV wider."]}, "run_times": {"this_property": ["HSE06 single point with band energies (8 atoms, 45 k-points, bands at 7 k-points, spin-polarised): 37 s on 16 vCPUs (Intel Xeon)."]}}